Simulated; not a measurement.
{"formula": "K2SBr2Cl4", "space_group": "I4/m", "property": "band gap", "method": {"name": "HSE06, without phonons or spin–orbit coupling, but for the values that name the coupling", "program": "dft", "known_error": "In our tests on 150 semiconductors to which it gave 1 to 4 eV, HSE06 missed the measured gap by 0.3 eV on average, and was up to about 1 eV too narrow in ionic ones."}, "notes": ["Coordinates of k are in the reciprocal axes of the conventional cell."], "values": {"band_gap_eV": 2.27, "gap_type": "indirect", "valence_top_at": "zone-boundary point k = (0, 0, 1)", "conduction_bottom_at": "zone-boundary point k = (0.5, 0, 0.5)", "least_direct_gap_eV": 2.73, "least_direct_gap_at": "zone-boundary point k = (0.5, 0, 0.5)", "band_gap_with_spin_orbit_eV": 2.26}, "structure": {"cell": {"a": 6.884, "c": 10.027}, "sites": [["K", "4d", 0, 0.5, 0.25], ["S", "2a", 0, 0, 0], ["Br", "4e", 0, 0, 0.2486], ["Cl", "8h", 0.208, 0.2663, 0]], "relaxed_in": "r²SCAN+rVV10", "starting_structure": "a calculated one, made by putting other elements into a structure from the Materials Project or the Crystallography Open Database and relaxing it with the learned potential PET-OMat"}, "ground_state": {"method": "r²SCAN+rVV10", "program": "dft", "energy_above_hull_meV_per_atom": 17, "band_gap_eV": 1.81, "magnetic_order": "none"}, "notes_on_the_results": {"notes": ["The gap with spin–orbit coupling is HSE06's, less the 0.01 eV that the coupling takes from the gap in r²SCAN on this structure."]}, "run_times": {"this_property": ["HSE06 single point with band energies (9 atoms, 4×4×4 k-mesh, bands at 1 k-point): 18 s on 16 vCPUs (Intel Xeon).", "r²SCAN single point, 2 runs (9 atoms): 8 s (4×4×4 k-mesh) and 12 s (200 k-points) on 4 vCPUs (Intel Xeon).", "r²SCAN single point with band energies, 2 runs (9 atoms, 4×4×4 k-mesh): 13 s (bands at 10 k-points) and 20 s (bands at 42 k-points) on 4 vCPUs (Intel Xeon).", "r²SCAN+SOC single point with band energies (9 atoms, 4×4×4 k-mesh, with a search for the band edges over many further k-points): 11 s on 16 vCPUs (Intel Xeon).", "Together these used 11 vCPU-minutes.", "Of these, the runs added for a study of the band edges with spin–orbit coupling (methods run: r²SCAN, r²SCAN+SOC) used 6.5 vCPU-minutes.", "A calculation may also rest on runs that weren't added for it."]}}